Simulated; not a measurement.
{"material": "amorphous Hf₈₄Nb₁₆ oxide", "family": "optical oxide films and glasses", "design": {"base": "Hf", "second": "Nb", "second_percent": 16, "third": null, "third_percent": 0, "fourth": null, "fourth_percent": 0}, "nominal_atomic_percent": {"Hf": 27.27, "Nb": 5.19, "O": 67.53}, "method": "One cell of this glass, which learned potentials quenched from the melt and DFT then relaxed. One cell's values scatter about the glass's. Springs kept the hot anions from pairing. So fast a quench leaves more disorder than a real glass has, and the composition may really crystallise or unmix. VASP then calculated the cells in r²SCAN+rVV10 at one k-point, without spin. A cell counts as relaxed if no force is over 0.15 eV/Å. A learned potential proposes how the ions follow a strain or a field, and directions in which it slides are pinned. That can leave one cell's modulus a fifth too high. The moduli are Voigt's averages, an upper bound. Neighbours are counted within 1.32 times the cation's usual distance to its three nearest anions, and their means are over the cations. The mean bond length averages each kind of bond's median. The formation energy is from the elements' crystals and molecules, whose runs had their own cutoff and k-meshes, with no correction. The electrons' responses are plain r²SCAN's. The spectrum is of independent electrons on a finer mesh, with the empty bands raised by HSE06's shift. Tauc's line is fitted where α is 30,000 to 200,000 per cm, and no gap is given where it ends well below the cells' lowest transitions. The index is at 633 nm, from ε∞ in a finite field, with that spectrum's dispersion.", "check_against_measurements": {"summary": "Against measurements on dense films and bulk glasses of oxides and oxynitrides, this method's mean error, and its root-mean-square error in a change, were: density 1% low and 5% (45 cases); Young's modulus 18% low and 21% (29 cases); index 1% high and 3% (34 cases); dielectric constant κ 3% low and 37% (76 cases); Tauc gap 13% low and 23% (31 cases, and 1 with no value). Over amorphous materials of all sorts, they were 1% high and 2% for 50 bond lengths, and 1% high and 13% for 53 coordination numbers. No formation energy or thermal conductivity was compared.", "properties": {"density": {"bar": "met", "least_change_taken_as_resolved": "12%"}, "Young's modulus": {"bar": "missed, with an error in a change of 21% (23% among films), against a bar of 11% and 64% for predicting no change", "least_change_taken_as_resolved": "26%"}, "refractive index": {"bar": "missed, with an error in a change of 4.1% among films, against a bar of 3.5% and 19% for predicting no change", "least_change_taken_as_resolved": "7%"}, "dielectric constant κ": {"bar": "missed, with an error in a change of 37% (45% among films), against a bar of 15% and 90% for predicting no change", "least_change_taken_as_resolved": "57%"}, "Tauc gap": {"bar": "missed, with an error in a change of 23%, against a bar of 9% and 39% for predicting no change", "least_change_taken_as_resolved": "26%"}, "mean bond length": {"bar": "missed, with an error in a change of 2.7% among films, against a bar of 2% and 22% for predicting no change", "least_change_taken_as_resolved": "4%"}, "mean coordination number": {"bar": "missed, with an error in a change of 13% (15% among films), against a bar of 10% and 69% for predicting no change", "least_change_taken_as_resolved": "17%"}}}, "atoms_in_the_cell": {"Hf": 28, "Nb": 4, "O": 66}, "density_g_per_cm3": 8.739, "youngs_modulus_gpa": 165.012, "mean_coordination": 6.281, "mean_bond_length_angstrom": 2.093, "formation_energy_ev_per_atom": -3.63, "static_dielectric_constant": 18.583, "refractive_index": 2.115, "tauc_gap_ev": 4.241, "bulk_modulus_gpa": 148.004, "shear_modulus_gpa": 62.782, "electronic_dielectric_constant": 4.329, "hse06_gap_between_levels_at_gamma_ev": 4.581, "failures": [], "structure_from_the_learned_potential": {"cubic_cell_side_angstrom": 10.72, "positions_angstrom": {"Hf": [[8.644, 9.084, 4.632], [9.193, 7.877, 0.559], [3.442, 3.307, 0.369], [3.23, 5.712, 2.908], [5.097, 2.263, 8.448], [1.327, 8.269, 2.666], [10.3, 7.531, 7.742], [7.809, 10.249, 9.13], [1.014, 5.595, 10.448], [9.932, 6.066, 3.044], [7.901, 3.474, 3.533], [10.704, 0.023, 7.237], [2.014, 2.462, 6.132], [5.373, 8.161, 4.032], [7.047, 2.264, 0.398], [10.152, 3.974, 6.074], [0.796, 2.983, 2.556], [5.452, 9.562, 6.771], [6.54, 0.373, 2.9], [2.831, 0.019, 8.682], [10.173, 2.092, 9.691], [7.42, 6.3, 5.71], [2.698, 5.43, 7.72], [5.003, 3.22, 5.15], [8.693, 4.912, 8.904], [8.064, 1.629, 6.581], [6.236, 5.732, 1.312], [9.778, 0.394, 1.78]], "Nb": [[2.55, 8.556, 5.797], [4.046, 8.633, 0.916], [2.754, 0.525, 3.244], [5.99, 6.859, 8.972]], "O": [[1.993, 0.489, 6.802], [0.848, 0.543, 9.129], [7.114, 5.705, 10.133], [6.549, 4.582, 4.83], [5.189, 7.18, 0.063], [3.331, 1.816, 9.53], [4.376, 4.744, 1.411], [5.364, 3.286, 10.226], [10.563, 9.288, 1.274], [7.132, 10.573, 7.147], [0.78, 8.838, 6.716], [10.152, 8.061, 3.632], [0.065, 2.048, 0.835], [4.589, 6.014, 8.226], [7.273, 6.006, 7.748], [5.867, 0.91, 1.159], [6.201, 8.679, 8.519], [9.327, 10.676, 5.716], [8.798, 0.707, 10.68], [6.294, 2.113, 4.005], [0.546, 0.991, 3.061], [6.594, 9.829, 4.696], [9.583, 9.266, 8.493], [6.946, 3.946, 1.749], [3.732, 9.59, 10.13], [1.214, 6.205, 3.425], [8.367, 10.022, 2.796], [8.893, 2.564, 4.991], [1.34, 4.256, 6.911], [6.215, 2.508, 6.732], [2.714, 7.256, 1.259], [9.653, 6.726, 9.639], [5.244, 6.481, 2.894], [3.249, 7.65, 3.836], [3.279, 1.832, 4.711], [8.434, 3.232, 9.985], [1.392, 6.664, 8.727], [3.78, 3.367, 6.987], [5.745, 7.522, 6.011], [9.868, 5.623, 7.273], [5.449, 9.067, 2.126], [1.817, 4.428, 1.412], [8.623, 3.498, 7.387], [2.517, 6.75, 6.197], [9.774, 4.067, 2.551], [2.712, 2.044, 1.954], [0.137, 6.702, 1.232], [8.159, 1.767, 2.27], [2.685, 4.597, 9.691], [6.597, 1.219, 9.318], [1.713, 9.646, 4.24], [3.711, 4.494, 4.338], [4.165, 9.48, 5.201], [7.71, 8.903, 10.612], [7.408, 7.473, 4.078], [9.041, 5.227, 4.712], [0.08, 2.095, 6.82], [8.844, 7.777, 6.245], [0.89, 3.314, 4.572], [9.093, 1.014, 8.234], [8.261, 6.555, 1.764], [10.656, 4.162, 9.612], [2.634, 9.738, 1.865], [4.488, 0.304, 3.208], [4.547, 0.493, 7.662], [3.401, 8.971, 7.5]]}}, "structure_relaxed_by_dft": {"cubic_cell_side_angstrom": 10.688, "positions_angstrom": {"Hf": [[8.607, 9.062, 4.612], [9.157, 7.855, 0.577], [3.428, 3.293, 0.366], [3.209, 5.686, 2.894], [5.074, 2.27, 8.426], [1.304, 8.229, 2.631], [10.275, 7.508, 7.729], [7.772, 10.217, 9.099], [1.028, 5.603, 10.422], [9.885, 6.047, 3.048], [7.879, 3.454, 3.525], [10.661, 0.016, 7.21], [2.013, 2.465, 6.135], [5.35, 8.128, 4.023], [7.038, 2.262, 0.391], [10.123, 3.958, 6.067], [0.787, 2.977, 2.54], [5.431, 9.545, 6.749], [6.519, 0.349, 2.868], [2.823, 0.009, 8.655], [10.157, 2.092, 9.628], [7.41, 6.278, 5.708], [2.703, 5.417, 7.693], [4.993, 3.204, 5.132], [8.676, 4.904, 8.896], [8.025, 1.633, 6.569], [6.211, 5.708, 1.313], [9.753, 0.395, 1.754]], "Nb": [[2.538, 8.537, 5.768], [4.029, 8.611, 0.921], [2.738, 0.523, 3.256], [5.972, 6.859, 8.96]], "O": [[1.981, 0.476, 6.774], [0.846, 0.512, 9.107], [7.1, 5.693, 10.115], [6.526, 4.57, 4.809], [5.159, 7.144, 0.068], [3.308, 1.818, 9.502], [4.366, 4.716, 1.418], [5.35, 3.281, 10.205], [10.552, 9.265, 1.253], [7.119, 10.536, 7.112], [0.775, 8.807, 6.701], [10.115, 8.041, 3.613], [0.068, 2.056, 0.821], [4.592, 5.996, 8.189], [7.276, 6.027, 7.749], [5.857, 0.88, 1.116], [6.17, 8.681, 8.505], [9.299, 10.66, 5.688], [8.779, 0.702, 10.632], [6.269, 2.086, 3.994], [0.546, 0.979, 3.037], [6.569, 9.806, 4.672], [9.537, 9.238, 8.46], [6.922, 3.921, 1.752], [3.746, 9.563, 10.096], [1.202, 6.173, 3.415], [8.346, 9.963, 2.756], [8.873, 2.551, 4.986], [1.333, 4.271, 6.868], [6.187, 2.52, 6.714], [2.692, 7.212, 1.229], [9.637, 6.708, 9.627], [5.214, 6.46, 2.887], [3.227, 7.636, 3.812], [3.284, 1.804, 4.717], [8.427, 3.225, 9.968], [1.393, 6.662, 8.694], [3.764, 3.376, 6.977], [5.73, 7.505, 5.998], [9.831, 5.612, 7.248], [5.451, 9.038, 2.117], [1.813, 4.418, 1.408], [8.587, 3.491, 7.379], [2.521, 6.731, 6.166], [9.736, 4.048, 2.546], [2.708, 2.044, 1.961], [0.135, 6.694, 1.246], [8.137, 1.745, 2.265], [2.682, 4.596, 9.66], [6.597, 1.24, 9.262], [1.693, 9.621, 4.228], [3.677, 4.458, 4.322], [4.145, 9.466, 5.174], [7.668, 8.857, 10.58], [7.384, 7.444, 4.071], [9.011, 5.198, 4.705], [0.093, 2.114, 6.884], [8.829, 7.758, 6.213], [0.878, 3.26, 4.57], [9.062, 1.007, 8.205], [8.228, 6.524, 1.776], [10.638, 4.163, 9.581], [2.627, 9.695, 1.86], [4.472, 0.294, 3.174], [4.531, 0.503, 7.633], [3.393, 8.943, 7.481]]}}, "run_times": ["melt and quench on the learned potential PET-MAD-S 1.6 (with VASP's single points, to correct its pressure), 6 runs (98 to 102 atoms): 9,328 to 10,134 s each on 4 vCPUs (AMD EPYC).", "r²SCAN+rVV10 relaxation in VASP, 6 runs (98 to 102 atoms): 496 to 1,177 s each on 16 vCPUs (AMD EPYC).", "r²SCAN response to a field in VASP, 4 runs (98 to 102 atoms): 1,554 to 3,325 s each on 16 vCPUs (AMD EPYC).", "r²SCAN+rVV10 force constants in VASP, 4 runs (98 to 102 atoms): 588 to 1,152 s each on 16 vCPUs (AMD EPYC).", "r²SCAN+rVV10 elastic constants in VASP, 6 runs (98 to 102 atoms): 1,010 to 1,857 s each on 16 vCPUs (AMD EPYC, Intel Xeon).", "HSE06 levels in VASP, 4 runs (98 to 102 atoms): 216 to 366 s each on 16 vCPUs (AMD EPYC, Intel Xeon).", "r²SCAN optical spectrum in VASP, 4 runs (98 to 102 atoms): 672 to 1,211 s each on 16 vCPUs (AMD EPYC, Intel Xeon)."]}